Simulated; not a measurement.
{"formula": "Rb3Bi2PuS6", "space_group": "C2/m", "property": "electric field gradients and quadrupole couplings", "method": {"name": "r²SCAN+rVV10", "program": "dft", "known_error": "In our tests on 74 crystals, none a known magnet or with a U, 83 quadrupole couplings lay typically 10% from the measured ones, but small ones can be far off, and in four salts with nearly degenerate d orbitals Fe's Mössbauer splittings were mostly 1.6 to 3 times too large."}, "notes": ["The gradients are for atoms at rest. Vzz is the tensor's principal value of largest size. A coupling is the size of eQVzz/h, for the isotope's tabulated quadrupole moment Q (Stone, IAEA, INDC(NDS)-0833, 2021, and for Bi arXiv:2503.19488). A site's number counts its element's sites in the structure's order. The gradients are calculated with harder PAW data than usual, which can change the gradients at elements other than Bi by about a tenth.", "Spin–orbit coupling is left out, which can move the gradients at and beside Bi and Pu. In our tests it moved some heavy elements' by next to nothing, and Bi's in Bi₂Se₃ by over half.", "The gradients are those of the magnetic state, whose order, uneven filling of the orbitals or slight distortion can give a site a gradient or an asymmetry that the structure's symmetry forbids. Where it makes a site's atoms differ, the largest is given. An NQR line leaves out the hyperfine field of that order, which would split it.", "The remaining notes are on the crystal's structure and ground state.", "A partly filled 5f shell has several states in r²SCAN, and a calculation can end in one that is up to 0.1 eV per atom above the lowest, with another gap and another ranking of the magnetic orders.", "r²SCAN puts the filled 5f levels of plutonium too high and the empty ones too low, so the real gap may be much wider than r²SCAN's.", "The ground state's two gaps alone don't show whether spin–orbit coupling has inverted the bands.", "With spin–orbit coupling a gap in r²SCAN+rVV10 is usually too narrow, unless the bands are inverted, so it needn't be nearer the real one than the gap without.", "r²SCAN+rVV10 can choose the wrong magnetic order, or give one to a crystal that really has none."], "caution": "The crystal's structure or ground state is in some doubt; see the notes after the results.", "structure": {"cell": {"a": 7.202, "b": 12.442, "c": 7.979, "beta": 107.58}, "sites": [["Rb", "2a", 0, 0, 0], ["Rb", "4g", 0, 0.3312, 0], ["Bi", "4h", 0, 0.1665, 0.5], ["Pu", "2d", 0, 0.5, 0.5], ["S", "4i", 0.2354, 0, 0.702], ["S", "8j", 0.2322, 0.3348, 0.6995]], "relaxed_in": "r²SCAN+rVV10", "starting_structure": "a calculated one from the Alexandria database"}, "values": {"sites": {"Rb1": {"Vzz_1e21_V_per_m2": -5.74, "asymmetry": 0.12, "isotope": "87Rb", "quadrupole_coupling_size_MHz": 18.5, "highest_NQR_line_MHz": 9.29}, "Rb2": {"Vzz_1e21_V_per_m2": -5.56, "asymmetry": 0.05, "isotope": "87Rb", "quadrupole_coupling_size_MHz": 17.9, "highest_NQR_line_MHz": 8.98}, "Bi": {"Vzz_1e21_V_per_m2": -2.39, "asymmetry": 0.01, "Vzz_axis": "at 55° to its shortest bond (to S)", "isotope": "209Bi", "quadrupole_coupling_size_MHz": 24.3, "highest_NQR_line_MHz": 4.06}, "Pu": {"Vzz_1e21_V_per_m2": null}, "S1": {"Vzz_1e21_V_per_m2": -6.4, "asymmetry": 0.16, "isotope": "33S", "quadrupole_coupling_size_MHz": 10.7, "highest_NQR_line_MHz": 5.39}, "S2": {"Vzz_1e21_V_per_m2": -5.48, "asymmetry": 0.18, "isotope": "33S", "quadrupole_coupling_size_MHz": 9.19, "highest_NQR_line_MHz": 4.62}}}, "ground_state": {"method": "r²SCAN+rVV10", "program": "dft", "energy_above_hull_meV_per_atom": 0, "magnetic_order": "antiferromagnetic"}, "notes_on_the_results": {"notes": ["In 10²¹ V/m², Vzz comes out as +11.6 (asymmetry 0.35) at Pu. That isn't given as a value, since the f shell may be partly filled, and this calculation can't be relied on for which of its orbitals are filled.", "By Löwdin's projections, Bi's p orbital along the axis of Vzz holds 0.73 electrons, and the two across it 0.69 each on average. These counts move charge from anions to cations, so they compare only between sites with like neighbours, and to about 0.03 electron. In our tests an imbalance of under 0.2 electron followed the gradient poorly.", "The remaining notes are on the crystal's structure and ground state.", "The ground state's moments on plutonium are the spins alone, without the orbital moments that spin–orbit coupling brings. The real moments on plutonium, and their order, may be quite different, or they may vanish."]}, "run_times": {"this_property": ["r²SCAN+rVV10 single point with electric field gradients (24 atoms, 60 k-points, spin-polarised, 800 eV cutoff): 9.8 min on 16 vCPUs (Intel Xeon).", "r²SCAN+rVV10 single point (24 atoms, 60 k-points, spin-polarised): 3.0 min on 16 vCPUs (Intel Xeon).", "Together these used 3.4 vCPU-hours."]}}